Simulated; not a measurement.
{"formula": "Cd4BeSe5", "space_group": "I-4", "property": "quasiparticle band gap", "method": {"name": "G₀W₀ from r²SCAN, without phonons or spin–orbit coupling, but for the values that name the coupling", "program": "dft", "known_error": "In our tests on 44 semiconductors without heavy atoms, none an oxide, G₀W₀ from r²SCAN missed the measured band gap by 0.15 eV on average, and was more often too wide."}, "notes": ["For the gap with spin–orbit coupling, each band edge is moved as the coupling moves it in r²SCAN.", "The DFT code gives the quasiparticle levels, and our own scripts extrapolate them in plane waves and k-points and interpolate them onto a denser mesh of k-points."], "structure": {"cell": {"a": 9.291, "c": 5.929}, "sites": [["Cd", "8g", 0.1036, 0.2903, 0.4995], ["Be", "2a", 0, 0, 0], ["Se", "2c", 0, 0.5, 0.25], ["Se", "8g", 0.085, 0.8198, 0.7844]], "relaxed_in": "r²SCAN+rVV10", "starting_structure": "a calculated one, made by putting other elements into a structure from the Materials Project or the Crystallography Open Database and relaxing it with the learned potential PET-OMat"}, "values": {"band_gap_eV": 2.23, "gap_type": "direct", "valence_top_at": "Γ", "conduction_bottom_at": "Γ", "least_direct_gap_eV": 2.23, "numerical_error_eV": 0.06, "quasiparticle_weight_at_valence_top": 0.78, "quasiparticle_weight_at_conduction_bottom": 0.81, "gap_between_the_same_states_in_r²SCAN_eV": 1.53, "gap_between_the_same_states_with_bare_exchange_eV": 7.2, "band_gap_with_spin_orbit_eV": 2.12, "least_direct_gap_with_spin_orbit_eV": 2.12}, "ground_state": {"method": "r²SCAN+rVV10", "program": "dft", "energy_above_hull_meV_per_atom": 15, "band_gap_eV": 1.48, "magnetic_order": "none"}, "notes_on_the_results": {"notes": ["G₀W₀ starts from r²SCAN without rVV10, whose gap on this structure is 1.53 eV.", "On 64 k-points, with the screening and the empty bands cut off at 100 eV, G₀W₀'s gap is an unconverged 2.11 eV. Extrapolating the mesh, from 24 and 64 points, changes that by +0.02 eV. Extrapolating the basis, by runs with harder PAW files and cutoffs of up to 260 eV on a coarser mesh, and by a remainder that is fitted to higher cutoffs in small cells, changes it by +0.10 eV. The numerical error is about ±0.06 eV, mostly from the basis."]}, "run_times": {"this_property": ["G₀W₀@r²SCAN quasiparticle energies with their ground state, 2 runs (10 atoms): 43 s (24 k-points, 662 bands, 100 eV screening cutoff) and 70 s (3 k-points, 2,518 bands, 260 eV screening cutoff) on 16 vCPUs.", "G₀W₀@r²SCAN quasiparticle energies with their ground state, 3 runs (10 atoms, 3 k-points): from 15 s (662 bands, 100 eV screening cutoff) to 59 s (1,314 bands, 165 eV screening cutoff) on 4 vCPUs, summing to 1.8 min.", "G₀W₀@r²SCAN quasiparticle energies with their ground state (10 atoms, 4×4×4 k-mesh, 662 bands, 100 eV screening cutoff): 32 s on 60 vCPUs (Intel Xeon).", "r²SCAN+rVV10 single point with band energies (10 atoms, 32 k-points, bands at 4 k-points): 16 s on 4 vCPUs (Intel Xeon Platinum 8375C).", "r²SCAN single point, 2 runs (10 atoms): 8 s (32 k-points) and 23 s (160 k-points) on 4 vCPUs (AMD EPYC).", "r²SCAN single point with band energies, 2 runs (10 atoms, 32 k-points): 9 s (bands at 3 k-points) and 19 s (bands at 42 k-points) on 4 vCPUs (AMD EPYC).", "r²SCAN+SOC single point with band energies (10 atoms, 32 k-points, with a search for the band edges over many further k-points): 3 s on one H100 GPU.", "Together these used 74 vCPU-minutes and 3 s of an H100."]}}